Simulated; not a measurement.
{"series": "Monolayers of SnS's type, with Ge and X above, Sn and Te below", "what_changes": "the element X", "about": "These values are gathered from the members' own records, and the series may have further members that aren't given here. A pair of members is compared in the methods that have both. The methods disagree on it if two put it in opposite orders, each by more than any stated margin, and it's otherwise too close to tell if one is within that margin. Signs are counted likewise. A percentage is null where the mean size is within the margin. Agreement between methods doesn't show that they're right.", "quantities": [{"quantity": "the size of the polarisation along x, in pC/m", "methods_and_checks": ["Plane-wave PAW DFT in VASP, for free-standing layers with static nuclei, each in its method's own structure. Any values in HSE06 or the RPA are instead single points on the r²SCAN+rVV10 structures. Each layer's type of structure is assumed, and it may never have been made in that form. The layer has two puckered planes, in a rectangular cell of 4 atoms. Its polar shift is the metals' along x (armchair), against the chalcogens that they face across the layer. The barrier is the top of the path over the polar form, with that form's lattice held. A free lattice could instead turn its polar axis by way of the form with the shift along the diagonal, which lies far lower. Polarisations, energies and gaps weren't checked against measurements. r²SCAN+rVV10's polar displacements are 21% off those measured in bulk crystals."], "members": [{"member": "SnGeSeTe (Ge and Se above, Sn and Te below)", "note": "In r²SCAN+rVV10, r²SCAN, PBEsol and LDA another form lies lower. Its own record lists a doubt.", "r²SCAN+rVV10": 394.0, "r²SCAN": 424.0, "PBEsol": 304.0, "LDA": 309.0, "HSE06": 389.0}, {"member": "SnGeTe₂ (Ge and Te above, Sn and Te below)", "note": "In r²SCAN another form lies lower. In r²SCAN+rVV10, r²SCAN, PBEsol and LDA its energies are single points with 20×20 k-points, which is finer than in most cases.", "r²SCAN+rVV10": 335.0, "r²SCAN": 360.0, "PBEsol": 233.0, "LDA": 236.0, "HSE06": 327.0}], "agreement": {"margin": 2.0, "all methods": {"on_each_member's_sign": {"agree": 2, "disagree": 0}, "on_each_pair's_order": {"agree": 1, "disagree": 0}}, "r²SCAN against r²SCAN+rVV10": {"on_each_member's_sign": {"agree": 2, "disagree": 0}, "on_each_pair's_order": {"agree": 1, "disagree": 0}, "mean_difference": 27.5, "mean_absolute_difference_as_percent_of_the_mean_size": 7.5, "mean_absolute_difference_in_changes_between_members_as_percent_of_their_mean_size": 8.5}, "PBEsol against r²SCAN+rVV10": {"on_each_member's_sign": {"agree": 2, "disagree": 0}, "on_each_pair's_order": {"agree": 1, "disagree": 0}, "mean_difference": -96.0, "mean_absolute_difference_as_percent_of_the_mean_size": 26.3, "mean_absolute_difference_in_changes_between_members_as_percent_of_their_mean_size": 20.3}, "LDA against r²SCAN+rVV10": {"on_each_member's_sign": {"agree": 2, "disagree": 0}, "on_each_pair's_order": {"agree": 1, "disagree": 0}, "mean_difference": -92.0, "mean_absolute_difference_as_percent_of_the_mean_size": 25.2, "mean_absolute_difference_in_changes_between_members_as_percent_of_their_mean_size": 23.7}, "HSE06 against r²SCAN+rVV10": {"on_each_member's_sign": {"agree": 2, "disagree": 0}, "on_each_pair's_order": {"agree": 1, "disagree": 0}, "mean_difference": -6.5, "mean_absolute_difference_as_percent_of_the_mean_size": 1.8, "mean_absolute_difference_in_changes_between_members_as_percent_of_their_mean_size": 5.1}}}, {"quantity": "the barrier to uniform reversal with the lattice held, in meV per cell", "methods_and_checks": ["Plane-wave PAW DFT in VASP, for free-standing layers with static nuclei, each in its method's own structure. Any values in HSE06 or the RPA are instead single points on the r²SCAN+rVV10 structures. Each layer's type of structure is assumed, and it may never have been made in that form. The layer has two puckered planes, in a rectangular cell of 4 atoms. Its polar shift is the metals' along x (armchair), against the chalcogens that they face across the layer. The barrier is the top of the path over the polar form, with that form's lattice held. A free lattice could instead turn its polar axis by way of the form with the shift along the diagonal, which lies far lower. Polarisations, energies and gaps weren't checked against measurements. r²SCAN+rVV10's polar displacements are 21% off those measured in bulk crystals."], "members": [{"member": "SnGeSeTe (Ge and Se above, Sn and Te below)", "note": "In r²SCAN+rVV10, r²SCAN, PBEsol and LDA another form lies lower. Its own record lists a doubt.", "r²SCAN+rVV10": 340.57, "r²SCAN": 477.91, "PBEsol": 120.11, "LDA": 106.64, "HSE06": 345.97}, {"member": "SnGeTe₂ (Ge and Te above, Sn and Te below)", "note": "In r²SCAN another form lies lower. In r²SCAN+rVV10, r²SCAN, PBEsol and LDA its energies are single points with 20×20 k-points, which is finer than in most cases.", "r²SCAN+rVV10": 90.76, "r²SCAN": 144.37, "PBEsol": 13.47, "LDA": 11.51, "HSE06": 90.92}], "agreement": {"margin": 0.5, "all methods": {"on_each_member's_sign": {"agree": 2, "disagree": 0}, "on_each_pair's_order": {"agree": 1, "disagree": 0}}, "r²SCAN against r²SCAN+rVV10": {"on_each_member's_sign": {"agree": 2, "disagree": 0}, "on_each_pair's_order": {"agree": 1, "disagree": 0}, "mean_difference": 95.5, "mean_absolute_difference_as_percent_of_the_mean_size": 44.3, "mean_absolute_difference_in_changes_between_members_as_percent_of_their_mean_size": 33.5}, "PBEsol against r²SCAN+rVV10": {"on_each_member's_sign": {"agree": 2, "disagree": 0}, "on_each_pair's_order": {"agree": 1, "disagree": 0}, "mean_difference": -149.0, "mean_absolute_difference_as_percent_of_the_mean_size": 69.0, "mean_absolute_difference_in_changes_between_members_as_percent_of_their_mean_size": 57.3}, "LDA against r²SCAN+rVV10": {"on_each_member's_sign": {"agree": 2, "disagree": 0}, "on_each_pair's_order": {"agree": 1, "disagree": 0}, "mean_difference": -157.0, "mean_absolute_difference_as_percent_of_the_mean_size": 72.6, "mean_absolute_difference_in_changes_between_members_as_percent_of_their_mean_size": 61.9}, "HSE06 against r²SCAN+rVV10": {"on_each_member's_sign": {"agree": 2, "disagree": 0}, "on_each_pair's_order": {"agree": 1, "disagree": 0}, "mean_difference": 2.78, "mean_absolute_difference_as_percent_of_the_mean_size": 1.3, "mean_absolute_difference_in_changes_between_members_as_percent_of_their_mean_size": 2.1}}}, {"quantity": "the energy with no polar shift over the polar form's, on that form's lattice, in meV per cell", "methods_and_checks": ["Plane-wave PAW DFT in VASP, for free-standing layers with static nuclei, each in its method's own structure. Any values in HSE06 or the RPA are instead single points on the r²SCAN+rVV10 structures. Each layer's type of structure is assumed, and it may never have been made in that form. The layer has two puckered planes, in a rectangular cell of 4 atoms. Its polar shift is the metals' along x (armchair), against the chalcogens that they face across the layer. The barrier is the top of the path over the polar form, with that form's lattice held. A free lattice could instead turn its polar axis by way of the form with the shift along the diagonal, which lies far lower. Polarisations, energies and gaps weren't checked against measurements. r²SCAN+rVV10's polar displacements are 21% off those measured in bulk crystals."], "members": [{"member": "SnGeSeTe (Ge and Se above, Sn and Te below)", "note": "In r²SCAN+rVV10, r²SCAN, PBEsol and LDA another form lies lower. Its own record lists a doubt.", "r²SCAN+rVV10": 441.7, "r²SCAN": 591.86, "PBEsol": 183.54, "LDA": 166.05, "HSE06": 437.54}, {"member": "SnGeTe₂ (Ge and Te above, Sn and Te below)", "note": "In r²SCAN another form lies lower. In r²SCAN+rVV10, r²SCAN, PBEsol and LDA its energies are single points with 20×20 k-points, which is finer than in most cases.", "r²SCAN+rVV10": 127.98, "r²SCAN": 188.77, "PBEsol": 25.06, "LDA": 21.84, "HSE06": 130.16}], "agreement": {"margin": 0.5, "all methods": {"on_each_member's_sign": {"agree": 2, "disagree": 0}, "on_each_pair's_order": {"agree": 1, "disagree": 0}}, "r²SCAN against r²SCAN+rVV10": {"on_each_member's_sign": {"agree": 2, "disagree": 0}, "on_each_pair's_order": {"agree": 1, "disagree": 0}, "mean_difference": 105.0, "mean_absolute_difference_as_percent_of_the_mean_size": 37.0, "mean_absolute_difference_in_changes_between_members_as_percent_of_their_mean_size": 28.5}, "PBEsol against r²SCAN+rVV10": {"on_each_member's_sign": {"agree": 2, "disagree": 0}, "on_each_pair's_order": {"agree": 1, "disagree": 0}, "mean_difference": -181.0, "mean_absolute_difference_as_percent_of_the_mean_size": 63.4, "mean_absolute_difference_in_changes_between_members_as_percent_of_their_mean_size": 49.5}, "LDA against r²SCAN+rVV10": {"on_each_member's_sign": {"agree": 2, "disagree": 0}, "on_each_pair's_order": {"agree": 1, "disagree": 0}, "mean_difference": -191.0, "mean_absolute_difference_as_percent_of_the_mean_size": 67.0, "mean_absolute_difference_in_changes_between_members_as_percent_of_their_mean_size": 54.0}, "HSE06 against r²SCAN+rVV10": {"on_each_member's_sign": {"agree": 2, "disagree": 0}, "on_each_pair's_order": {"agree": 1, "disagree": 0}, "mean_difference": -0.99, "mean_absolute_difference_as_percent_of_the_mean_size": 1.1, "mean_absolute_difference_in_changes_between_members_as_percent_of_their_mean_size": 2.0}}}, {"quantity": "the polar shift along x, in Å", "methods_and_checks": ["Plane-wave PAW DFT in VASP, for free-standing layers with static nuclei, each in its method's own structure. Any values in HSE06 or the RPA are instead single points on the r²SCAN+rVV10 structures. Each layer's type of structure is assumed, and it may never have been made in that form. The layer has two puckered planes, in a rectangular cell of 4 atoms. Its polar shift is the metals' along x (armchair), against the chalcogens that they face across the layer. The barrier is the top of the path over the polar form, with that form's lattice held. A free lattice could instead turn its polar axis by way of the form with the shift along the diagonal, which lies far lower. Polarisations, energies and gaps weren't checked against measurements. r²SCAN+rVV10's polar displacements are 21% off those measured in bulk crystals."], "members": [{"member": "SnGeSeTe (Ge and Se above, Sn and Te below)", "note": "In r²SCAN+rVV10, r²SCAN, PBEsol and LDA another form lies lower. Its own record lists a doubt.", "r²SCAN+rVV10": 0.508, "r²SCAN": 0.59, "PBEsol": 0.358, "LDA": 0.344}, {"member": "SnGeTe₂ (Ge and Te above, Sn and Te below)", "note": "In r²SCAN another form lies lower. In r²SCAN+rVV10, r²SCAN, PBEsol and LDA its energies are single points with 20×20 k-points, which is finer than in most cases.", "r²SCAN+rVV10": 0.349, "r²SCAN": 0.404, "PBEsol": 0.21, "LDA": 0.201}], "agreement": {"margin": 0.01, "all methods": {"on_each_member's_sign": {"agree": 2, "disagree": 0}, "on_each_pair's_order": {"agree": 1, "disagree": 0}}, "r²SCAN against r²SCAN+rVV10": {"on_each_member's_sign": {"agree": 2, "disagree": 0}, "on_each_pair's_order": {"agree": 1, "disagree": 0}, "mean_difference": 0.0685, "mean_absolute_difference_as_percent_of_the_mean_size": 16.0, "mean_absolute_difference_in_changes_between_members_as_percent_of_their_mean_size": 17.0}, "PBEsol against r²SCAN+rVV10": {"on_each_member's_sign": {"agree": 2, "disagree": 0}, "on_each_pair's_order": {"agree": 1, "disagree": 0}, "mean_difference": -0.145, "mean_absolute_difference_as_percent_of_the_mean_size": 33.7, "mean_absolute_difference_in_changes_between_members_as_percent_of_their_mean_size": 6.9}, "LDA against r²SCAN+rVV10": {"on_each_member's_sign": {"agree": 2, "disagree": 0}, "on_each_pair's_order": {"agree": 1, "disagree": 0}, "mean_difference": -0.156, "mean_absolute_difference_as_percent_of_the_mean_size": 36.4, "mean_absolute_difference_in_changes_between_members_as_percent_of_their_mean_size": 10.1}}}, {"quantity": "the gap, in eV", "methods_and_checks": ["Plane-wave PAW DFT in VASP, for free-standing layers with static nuclei, each in its method's own structure. Any values in HSE06 or the RPA are instead single points on the r²SCAN+rVV10 structures. Each layer's type of structure is assumed, and it may never have been made in that form. The layer has two puckered planes, in a rectangular cell of 4 atoms. Its polar shift is the metals' along x (armchair), against the chalcogens that they face across the layer. The barrier is the top of the path over the polar form, with that form's lattice held. A free lattice could instead turn its polar axis by way of the form with the shift along the diagonal, which lies far lower. Polarisations, energies and gaps weren't checked against measurements. r²SCAN+rVV10's polar displacements are 21% off those measured in bulk crystals."], "members": [{"member": "SnGeSeTe (Ge and Se above, Sn and Te below)", "note": "In r²SCAN+rVV10, r²SCAN, PBEsol and LDA another form lies lower. Its own record lists a doubt.", "r²SCAN+rVV10": 0.99, "r²SCAN": 1.118, "PBEsol": 0.701, "PBEsol with spin–orbit coupling": 0.62, "LDA": 0.666, "HSE06": 1.158}, {"member": "SnGeTe₂ (Ge and Te above, Sn and Te below)", "note": "In r²SCAN another form lies lower. In r²SCAN+rVV10, r²SCAN, PBEsol and LDA its energies are single points with 20×20 k-points, which is finer than in most cases.", "r²SCAN+rVV10": 0.977, "r²SCAN": 1.068, "PBEsol": 0.678, "PBEsol with spin–orbit coupling": 0.594, "LDA": 0.63, "HSE06": 1.175}], "agreement": {"margin": 0.02, "all methods": {"on_each_member's_sign": {"agree": 2, "disagree": 0}, "on_each_pair's_order": {"agree": 0, "disagree": 0, "too_close_to_tell": 1}}, "r²SCAN against r²SCAN+rVV10": {"on_each_member's_sign": {"agree": 2, "disagree": 0}, "on_each_pair's_order": {"agree": 0, "disagree": 0, "too_close_to_tell": 1}, "mean_difference": 0.11, "mean_absolute_difference_as_percent_of_the_mean_size": 11.1, "mean_absolute_difference_in_changes_between_members_as_percent_of_their_mean_size": null}, "PBEsol against r²SCAN+rVV10": {"on_each_member's_sign": {"agree": 2, "disagree": 0}, "on_each_pair's_order": {"agree": 0, "disagree": 0, "too_close_to_tell": 1}, "mean_difference": -0.294, "mean_absolute_difference_as_percent_of_the_mean_size": 29.9, "mean_absolute_difference_in_changes_between_members_as_percent_of_their_mean_size": null}, "PBEsol with spin–orbit coupling against r²SCAN+rVV10": {"on_each_member's_sign": {"agree": 2, "disagree": 0}, "on_each_pair's_order": {"agree": 0, "disagree": 0, "too_close_to_tell": 1}, "mean_difference": -0.377, "mean_absolute_difference_as_percent_of_the_mean_size": 38.3, "mean_absolute_difference_in_changes_between_members_as_percent_of_their_mean_size": null}, "LDA against r²SCAN+rVV10": {"on_each_member's_sign": {"agree": 2, "disagree": 0}, "on_each_pair's_order": {"agree": 0, "disagree": 0, "too_close_to_tell": 1}, "mean_difference": -0.335, "mean_absolute_difference_as_percent_of_the_mean_size": 34.1, "mean_absolute_difference_in_changes_between_members_as_percent_of_their_mean_size": null}, "HSE06 against r²SCAN+rVV10": {"on_each_member's_sign": {"agree": 2, "disagree": 0}, "on_each_pair's_order": {"agree": 0, "disagree": 0, "too_close_to_tell": 1}, "mean_difference": 0.183, "mean_absolute_difference_as_percent_of_the_mean_size": 18.6, "mean_absolute_difference_in_changes_between_members_as_percent_of_their_mean_size": null}}}]}